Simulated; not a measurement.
{"formula": "La3InB", "space_group": "Pm-3m", "property": "orbital make-up of the electronic states", "method": {"name": "r²SCAN, with Löwdin's projections of the states", "program": "our DFT code", "known_error": "In our tests on 61 crystals, our DFT code and VASP agreed within 0.05 eV on a centre and 1 point on a share nine times in ten, but another choice of orbitals often changes a share by 10 to 60% of itself, and typically moves a centre by 0.1 eV, or by 0.3 for an early metal's d and 0.7 for a metal's p."}, "notes": ["Our DFT code projects the states on free atoms' orbitals, made orthogonal by Löwdin's method, and our own script averages over energy, so counts and shares are approximate.", "A shell's centre is the mean energy of the middle 80% of its filled states, over all its element's atoms, and its marks are the means around their 10% and 90% points. Its count includes its share of the bonds, so a formally empty shell has one too.", "Energies are from the Fermi level, and states are counted down to −12 eV, or −17 for La 5d, In 5s, In 5p and B 2p. A shell may have gaps between its marks, so its centre is a mean and needn't be a level. Weight in a distant band can pull a mark far out, and the centre too.", "Densities of states are of both spins, and are converged to about 5%, except beside narrow peaks and in dips. Those at the Fermi level are averaged over about 0.1 eV, so beside a steep edge they take in its tail.", "The rest of the states lies in shells that aren't named, such as most elements' outer s, or in no orbital, as between the atoms. Most metals' empty p shells aren't projected on, so their neighbours' counts and shares take in part of that weight.", "The d shell of La is wide enough to take in part of the neighbours' states, so its weight in the filled states and at the Fermi level can be too high.", "The f shell of La is empty in the free atom, so its count is mixed in from other states, and its weight in the filled states and at the Fermi level depends much on the projection.", "These states are calculated without spin–orbit coupling, which would split In 5p."], "structure": {"cell": {"a": 5.348}, "sites": [["La", "3c", 0, 0.5, 0.5], ["In", "1a", 0, 0, 0], ["B", "1b", 0.5, 0.5, 0.5]], "relaxed_in": "r²SCAN", "starting_structure": "a calculated one from the Materials Project"}, "values": {"filled_shells": {"La 5d": {"electrons_per_atom": 2.1, "centre_eV": -1.25, "lower_mark_eV": -5.2, "upper_mark_eV": -0.2}, "La 4f": {"electrons_per_atom": 0.1, "centre_eV": -0.84, "lower_mark_eV": -3.6, "upper_mark_eV": -0.1}, "In 5s": {"electrons_per_atom": 1.3, "centre_eV": -4.64, "lower_mark_eV": -4.9, "upper_mark_eV": -4.3}, "In 5p": {"electrons_per_atom": 2.3, "centre_eV": -0.65, "lower_mark_eV": -1.6, "upper_mark_eV": -0.1}, "B 2p": {"electrons_per_atom": 2.2, "centre_eV": -1.15, "lower_mark_eV": -3.9, "upper_mark_eV": -0.2}}, "states_at_the_fermi_level_per_eV_per_atom": 1.05, "mean_states_per_eV_per_atom_in_ranges_from_the_fermi_level": {"−1.5 to 0 eV": 1.16, "−0.3 to 0 eV": 1.7, "0 to 0.3 eV": 0.6, "0 to 1.5 eV": 0.67}, "shares_at_the_fermi_level_percent": {"La 5d": 53, "In 5p": 23, "B 2p": 14, "La 4f": 5, "the rest": 6}, "states_at_the_fermi_level_per_eV_per_atom_of_its_element": {"La 5d": 0.92, "La 4f": 0.079, "In 5s": 0.012, "In 5p": 1.19, "B 2p": 0.71}}, "ground_state": {"method": "r²SCAN", "program": "our DFT code", "energy_above_hull_meV_per_atom": 196, "magnetic_order": "none"}, "notes_on_the_results": {"notes": ["Within 1.5 eV of the Fermi level the density of states, per eV and atom and averaged over about 0.1 eV, is highest (1.98) at −0.30 eV. It stays above half of that from −0.78 to +0.03 eV. Within 1.5 eV of the Fermi level it is lowest (0.25) at +0.35 eV."]}, "run_times": {"this_property": ["Our DFT code, r²SCAN single point with density of states (5 atoms, 7×7×7 k-mesh, 12×12×12 k-mesh for the density of states): 11 s on 4 vCPUs (AMD EPYC)."]}}